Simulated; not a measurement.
{"formula": "Ta2W2O11", "space_group": "R-3m", "property": "lattice thermal conductivity", "of": {"temperature_K": 300}, "method": {"name": "harmonic phonons by finite displacements in r²SCAN+rVV10", "program": "Our DFT code for the forces and phonopy 4.13 for the interpolation, with our own scripts for the force constants and sums", "known_error": "In our tests of r²SCAN, 11 of 136 crystals with a measured structure had an imaginary mode, and in 7 crystals whose lowest mode was at 20i to 73i cm⁻¹, VASP's lay within 9 cm⁻¹ of it."}, "notes": ["Wavevectors q are in the reciprocal axes of the conventional cell.", "The values leave out spin–orbit coupling.", "The remaining notes are on the crystal's structure and ground state.", "In a wide-gap oxide of Ti, V, Nb, Ta, Mo or W, the gap in r²SCAN+rVV10 is typically 0 to 15% below the measured edge of absorption, by our tests.", "With spin–orbit coupling a gap in r²SCAN+rVV10 is usually too narrow, so it needn't be nearer the real one than the gap without."], "caution": "Some of these results are doubtful; see the notes after them.", "structure": {"cell": {"a": 5.644, "c": 24.981}, "sites": [["Ta", "6c", 0, 0, 0.1271], ["W", "6c", 0, 0, 0.3843], ["O", "6c", 0, 0, 0.3153], ["O", "9d", 0.5, 0, 0.5], ["O", "18h", 0.1611, 0.8389, 0.0754]], "relaxed_in": "r²SCAN+rVV10", "starting_structure": "a calculated one from the Open Quantum Materials Database"}, "values": {"conductivity_W_per_m_K": null}, "ground_state": {"method": "r²SCAN+rVV10", "program": "our DFT code", "energy_above_hull_meV_per_atom": 58, "magnetic_order": "none"}, "notes_on_the_results": {"notes": ["No conductivity was calculated, since the Boltzmann equation needs every phonon to be real.", "There are imaginary modes at 3 of the 4 wavevectors that were calculated. The lowest calculated mode is 34i cm⁻¹ at q = (0, 0, 3/2). It has 81% of its kinetic energy on O and 17% on Ta. O moves furthest. So the crystal would distort at 0 K, unless zero-point motion prevents it. Heat can make such a structure stable, which harmonic phonons can't show."]}, "run_times": {"this_property": ["Our DFT code, r²SCAN+rVV10 single point (15 atoms, 128 k-points): 13 s on 4 vCPUs (AMD EPYC).", "Our DFT code, r²SCAN+rVV10 single point, 49 runs: from 9 s (15 atoms, 128 k-points) to 40 s (30 atoms, 64 k-points) on 16 vCPUs, summing to 16 min.", "Our DFT code, r²SCAN DFPT permittivity and Born charges with their ground state (15 atoms, 49 k-points, further k-points of its own for the field's response): 12 s on 16 vCPUs (AMD EPYC).", "phonopy, phonon spectrum and thermal properties from given force constants (15 atoms): 3 s on 4 vCPUs (AMD EPYC).", "phonopy, phonon density of states from given force constants (15 atoms): 2 s on 4 vCPUs (AMD EPYC).", "Together these used 4.4 vCPU-hours."]}}